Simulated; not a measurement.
{"formula": "LaTeF", "space_group": "P-6m2", "property": "elastic stiffness", "method": {"name": "r²SCAN, from the stresses under strains of about 1% with the atoms relaxed, at 0 K", "program": "dft", "known_error": "In our tests of r²SCAN on semiconductors and insulators without moments, the bulk modulus was typically 6% from the measured one (167 crystals), and the shear modulus 4%, mostly too high (57)."}, "notes": ["The constants are the independent ones, in Voigt's notation, with x along a and y in the plane of a and b.", "The first three moduli are a polycrystal's, as Hill's means of Reuss's and Voigt's bounds, and they give the sound speeds and the Debye temperature. The hydrostatic bulk modulus is a single crystal's, in the limit of zero pressure. The minimum conductivity is Cahill's estimate of what vibrations alone would carry in the same solid fully disordered, at high temperature, and isn't the crystal's.", "An elastically stable crystal can still have unstable vibrations.", "The values leave out spin–orbit coupling.", "The remaining notes are on the crystal's structure and ground state.", "With spin–orbit coupling a gap in r²SCAN is usually too narrow, so it needn't be nearer the real one than the gap without."], "values": {"bulk_modulus_GPa": 73.6, "shear_modulus_GPa": 38.8, "young_modulus_GPa": 99.0, "poisson_ratio": 0.28, "elastically_stable": true, "elastic_constants_GPa": {"C11": 134, "C12": 65.0, "C13": 36.6, "C33": 123, "C44": 38.7}, "density_g_per_cm3": 6.48, "hydrostatic_bulk_modulus_GPa": 73.0, "bulk_modulus_bounds_GPa": [73.0, 74.1], "shear_modulus_bounds_GPa": [38.4, 39.2], "universal_anisotropy_index": 0.12, "bulk_over_shear_modulus": 1.9, "young_moduli_along_x_y_z_GPa": [99.1, 99.1, 110], "linear_compressibilities_along_x_y_z_per_TPa": [3.97, 3.97, 5.76], "longitudinal_sound_speed_km_per_s": 4.4, "transverse_sound_speed_km_per_s": 2.45, "mean_sound_speed_km_per_s": 2.72, "debye_temperature_K": 280, "minimum_lattice_thermal_conductivity_W_per_m_K": 0.61}, "structure": {"cell": {"a": 4.307, "c": 4.554}, "sites": [["La", "1a", 0, 0, 0], ["Te", "1d", "1/3", "2/3", 0.5], ["F", "1e", "2/3", "1/3", 0]], "relaxed_in": "r²SCAN", "starting_structure": "a calculated one from the Alexandria database"}, "ground_state": {"method": "r²SCAN", "program": "dft", "energy_above_hull_meV_per_atom": 0, "magnetic_order": "none"}, "notes_on_the_results": {"notes": ["The remaining notes are on the crystal's structure and ground state.", "At its size, the gap in r²SCAN is typically 20 to 40% too narrow, by our tests, and can be under half the real one."]}, "run_times": {"this_property": ["r²SCAN relaxation in a fixed cell for the elastic constants, 4 runs (3 atoms, 7×7×7 k-mesh): from 4 s (1 step) to 23 s (3 steps) on 4 vCPUs, summing to 59 s."]}}